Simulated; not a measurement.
{"formula": "ZnSe", "space_group": "P4_2/mnm", "property": "spin–orbit splittings at the band edges", "method": {"name": "r²SCAN with spin–orbit coupling", "program": "dft", "known_error": "In our tests on 11 semiconductors with no atom heavier than tellurium, r²SCAN's split-off energies were typically 5% under the measured ones (in Carrier and Wei, arXiv:cond-mat/0403409), while its gaps are usually too narrow, and its spin splittings have had only one test against measurement (Sakano et al., arXiv:1205.3005)."}, "notes": ["The bands, and so the gap, were made self-consistent with spin–orbit coupling, with no atom moved.", "The crystal has an inversion, which with time reversal keeps every level twofold, so no band's spins are split.", "The remaining notes are on the crystal's structure and ground state.", "The gap in r²SCAN is typically 20 to 30% too narrow, by our tests."], "caution": "Some of these results are doubtful; see the notes after them.", "structure": {"cell": {"a": 6.889, "c": 4.029}, "sites": [["Zn", "4f", 0.1737, 0.1737, 0], ["Se", "4g", 0.1872, 0.8128, 0]], "relaxed_in": "r²SCAN", "starting_structure": "a calculated one from the Alexandria database"}, "values": {"r²SCAN_gap_without_the_coupling_eV": 2.01, "r²SCAN_gap_with_the_coupling_eV": 1.89, "valence_top_at": "Γ", "conduction_bottom_at": "Γ", "valence_spin_splitting_meV": 0, "valence_spin_splitting_coefficient_α_eV_Å": 0, "conduction_spin_splitting_meV": 0, "conduction_spin_splitting_coefficient_α_eV_Å": 0}, "measured": ["Measured on ZnSe (zincblende, F-43m): band gap 2.7 eV (298 K).", "Measured on ZnSe (phase not stated): band gap 2.8 eV (77 K).", "Measured on ZnSe (F-43m): band gap 2.8 eV (bulk)."], "ground_state": {"method": "r²SCAN", "program": "dft", "energy_above_hull_meV_per_atom": 53, "magnetic_order": "none"}, "notes_on_the_results": {"notes": ["Without the coupling, the valence edge at Γ has three levels within 49 meV. With it, the second pair of levels there lies 38 meV lower than the first, and the third 321 meV lower. The closest fit to one threefold level has a split-off energy of 300 meV. That doesn't count as a value, since without the coupling another level lies only 165 meV beyond them, and may be among those pairs.", "Without the coupling, the conduction edge isn't a threefold level that lies clear of the other bands, so it gets no split-off energy.", "The remaining notes are on the crystal's structure and ground state.", "The crystal lies 53 meV per atom above another structure of this formula, a measured one (COD 9008857) in space group F-43m."]}, "run_times": {"this_property": ["r²SCAN+SOC single point with band energies (8 atoms, 48 k-points, with a search for the band edges over many further k-points): 4 s on 16 vCPUs (AMD EPYC)."]}}